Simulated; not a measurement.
{"formula": "Ba3SrTa2O9", "space_group": "P-3m1", "property": "surface energy and band edges", "of": {"face": "(0 0 0 1)", "termination": "half a plane of Sr, with Ba at 1.43 Å beneath it as cut"}, "method": {"name": "r²SCAN on a slab, with HSE06 for the band edges that are marked so", "program": "dft", "known_error": "In our tests on ten faces, ionisation energies were on average 0.4 eV off in HSE06 and 0.8 in r²SCAN, and up to 1.1 and 1.7 too low (MgO), and seven faces' affinities 0.3 and 0.4 eV off on average, and up to 0.9 and 1.2; the surface energy is untested."}, "notes": ["The cut leaves half of one plane on each side, and a face that ends in a whole plane can have very different values.", "The cut breaks 19.5 Ba–O (3.35 Å) and 9.7 Sr–O (2.38 Å) bonds per nm², for the two new faces together.", "The slab is bare and stoichiometric. A learned potential (PET-OMat) chose its cut and starting positions, from which r²SCAN relaxed it, with its middle held. A reconstruction may have been missed.", "The remaining notes are on the crystal's structure and ground state.", "In a wide-gap oxide of Ti, V, Nb, Ta, Mo or W, the gap in r²SCAN is typically 0 to 15% below the measured edge of absorption, by our tests.", "With spin–orbit coupling a gap in r²SCAN is usually too narrow, so it needn't be nearer the real one than the gap without."], "caution": "Some of these results are doubtful; see the notes after them.", "values": {"surface_energy_J_per_m2": 1.01, "ionisation_energy_eV": 2.79, "electron_affinity_eV": -1.2, "ionisation_energy_hse06_eV": 3.43, "electron_affinity_hse06_eV": -1.54, "tensile_surface_stress_averaged_over_directions_N_per_m": 0.7, "outer_atoms_move_out_from_slab_middle_A": {"Sr": -0.15}}, "structure": {"cell": {"a": 5.962, "c": 7.571}, "sites": [["Ba", "1a", 0, 0, 0], ["Ba", "2d", "1/3", "2/3", 0.3108], ["Sr", "1b", 0, 0, 0.5], ["Ta", "2d", "1/3", "2/3", 0.8354], ["O", "3e", 0.5, 0, 0], ["O", "6i", 0.1781, 0.8219, 0.7001]], "relaxed_in": "r²SCAN", "starting_structure": "a calculated one from the Materials Project", "slab": {"atoms": 90, "thickness_A": 22.7, "surface_cell": {"a": 5.96, "b": 10.33, "gamma": 90.0}}}, "ground_state": {"method": "r²SCAN", "program": "dft", "energy_above_hull_meV_per_atom": 0, "magnetic_order": "none"}, "notes_on_the_results": {"notes": ["Relaxed in a learned potential, the crystal itself gains a little by distorting, which may have lowered this surface energy by up to 0.04 J/m².", "The slab's lowest empty level lies 1.8 eV below the crystal's conduction band. It isn't counted as a state of the face, since it is bound by under 0.7 eV, if at all, and so probably spreads into the vacuum.", "The surface stress isn't converged with thickness: a thinner slab gives 0.9 N/m.", "The values leave out spin–orbit coupling, which takes the crystal's gap from 3.99 to 3.88 eV, and can move both band edges."]}, "run_times": {"this_property": ["The learned potential PET-OMat, first guess at the structure, which DFT may not use (15 atoms): 11 s on 4 vCPUs (Intel Xeon).", "The learned potential PET-OMat, screening and relaxations of candidate slabs, 3 runs (at most 128 atoms): from 2.1 min (1 face) to 11 min (12 faces) on 16 vCPUs, summing to 16 min.", "r²SCAN relaxation in a fixed cell, 9 runs (cell with vacuum): from 30 s (45 atoms, 9 k-points, 6 steps) to 2.6 min (90 atoms, 6 k-points, 8 steps) on 16 vCPUs (AMD EPYC), summing to 11 min.", "r²SCAN single point, 14 runs (cell with vacuum): from 18 s (45 atoms, 9 k-points) to 2.4 min (150 atoms, 8 k-points) on 16 vCPUs (AMD EPYC), summing to 13 min.", "r²SCAN single point, 6 runs: from 17 s (15 atoms, 64 k-points) to 77 s (30 atoms, 48 k-points) on 4 vCPUs (AMD EPYC), summing to 4.0 min.", "r²SCAN single point with band energies, 4 runs (cell with vacuum): from 94 s (90 atoms, 8 k-points, bands at 18 k-points) to 4.6 min (150 atoms, 8 k-points, bands at 13 k-points) on 16 vCPUs (AMD EPYC), summing to 11 min.", "r²SCAN single point with band energies (15 atoms, 36 k-points, bands at 1 k-point): 8 s on 4 vCPUs (AMD EPYC).", "HSE06 single point with band energies (15 atoms, 36 k-points, bands at 1 k-point): 21 s on 16 vCPUs (AMD EPYC).", "HSE06 single point, 3 runs (cell with vacuum): from 25 min (60 atoms, 6 k-points) to 31 min (60 atoms, 3 k-points) on 16 vCPUs (AMD EPYC), summing to 86 min.", "HSE06 single point (90 atoms, 3 k-points, cell with vacuum): 57 min on 32 vCPUs (AMD EPYC).", "Together these used 67 vCPU-hours.", "These runs were for 5 cuts of its faces together."]}}